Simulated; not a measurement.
{"formula": "Tb7CoI12", "space_group": "R-3", "property": "band gap under pressure", "method": {"name": "r²SCAN+rVV10, from cells of slightly less and more volume with the shape and atoms relaxed, at 0 K", "program": "our DFT code", "known_error": "In our tests of r²SCAN on nine mostly stiff crystals without moments, the gap's dE/d ln V was on average 1.0 eV from the measured one and its dE/dP 7 meV per GPa, though a soft crystal's error per GPa can be many times that; none of those tests used our PAW files with 4f in the core."}, "notes": ["With 4f held in the core, the band edges are those of the other electrons, and the real crystal may have a 4f level between them.", "The slopes leave out spin–orbit coupling, which can change them.", "The remaining notes are on the crystal's structure and ground state.", "Tb is calculated as trivalent, with its 4f electrons held in the core, so their moment and levels are left out. Its PAW file is pslibrary's, regenerated with an added f projector that was set by agreement with VASP.", "The ground state's values with spin–orbit coupling are our DFT code's without it, plus the changes that VASP finds in r²SCAN, since our DFT code can't add it with our PAW files that hold 4f electrons in the core."], "caution": "The crystal's structure or ground state is in some doubt; see the notes after the results.", "structure": {"cell": {"a": 15.34, "c": 10.715}, "sites": [["Tb", "3a", 0, 0, 0], ["Tb", "18f", 0.043, 0.1563, 0.3629], ["Co", "3b", 0, 0, 0.5], ["I", "18f", 0.0162, 0.5874, 0.1601], ["I", "18f", 0.0508, 0.1819, 0.8389]], "relaxed_in": "r²SCAN+rVV10", "starting_structure": "a calculated one from the Materials Project"}, "values": {"gap_slope_with_pressure_meV_per_GPa": -123, "gap_slope_with_log_volume_eV": 2.66, "least_direct_gap_slope_with_log_volume_eV": 2.48, "hydrostatic_bulk_modulus_GPa": 21.6}, "ground_state": {"method": "r²SCAN+rVV10", "program": "our DFT code", "energy_above_hull_meV_per_atom": 0, "band_gap_eV": 0.29, "band_gap_with_spin_orbit_eV": 0.27, "magnetic_order_without_4f_moments": "none"}, "notes_on_the_results": {"notes": ["With 1% less and more volume (steps of 0.01 in ln V), and the shape and atoms relaxed, the pressure changes by +0.22 and −0.21 GPa, which is a bulk modulus of 21.6 GPa. Each 1% of volume changes a by 0.30% and c by 0.41%.", "The r²SCAN+rVV10 gap changes by −26 meV when squeezed and by +28 meV when stretched, so dE/d ln V is 2.66 eV and dE/dP is −123.0 meV per GPa.", "The least direct gap changes by −24 meV when squeezed and by +26 meV when stretched, so its dE/d ln V is 2.48 eV and its dE/dP is −114.4 meV per GPa.", "The remaining notes are on the crystal's structure and ground state.", "The ground state's band edges weren't searched for again with spin–orbit coupling, so its gap with that may be too wide.", "In r²SCAN+rVV10, a gap as narrow as this crystal's is often half the real one, or less."]}, "run_times": {"this_property": ["Our DFT code, r²SCAN+rVV10 relaxation in a fixed cell, 7 runs (20 atoms, 4×4×4 k-mesh): from 18 s (1 step) to 55 s (5 steps) on 16 vCPUs (AMD EPYC), summing to 3.9 min.", "Our DFT code, r²SCAN+rVV10 single point with band energies, 3 runs (20 atoms, 28 k-points, bands at 47 k-points): 27 to 33 s each on 16 vCPUs (AMD EPYC), summing to 90 s.", "Together these used 86 vCPU-minutes."]}}